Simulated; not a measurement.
{"formula": "Cs2CuICl6", "space_group": "I4/mmm", "property": "orbital make-up of the electronic states", "method": {"name": "r²SCAN+rVV10, with Löwdin's projections of the states", "program": "our DFT code", "known_error": "In our tests on 61 crystals, our DFT code and VASP agreed within 0.05 eV on a centre and 1 point on a share nine times in ten, but another choice of orbitals often changes a share by 10 to 60% of itself, and typically moves a centre by 0.1 eV, or by 0.3 for an early metal's d and 0.7 for a metal's p."}, "notes": ["Our DFT code projects the states on free atoms' orbitals, made orthogonal by Löwdin's method, and our own script averages over energy, so counts and shares are approximate.", "A shell's centre is the mean energy of the middle 80% of its filled states, over all its element's atoms, and its marks are the means around their 10% and 90% points. Its count includes its share of the bonds, so a formally empty shell has one too.", "Energies are from the valence-band top, and states are counted down to −12 eV, or −17 for Cs 5p, I 5p and Cl 3p. A shell may have gaps between its marks, so its centre is a mean and needn't be a level. Weight in a distant band can pull a mark far out, and the centre too.", "The shares of the highest filled and the lowest empty state are means over any states that are degenerate with them. Those within 0.3 eV can differ, since a flatter band nearby can outweigh that state.", "The rest of the states lies in shells that aren't named, such as most elements' outer s, or in no orbital, as between the atoms. Most metals' empty p shells aren't projected on, so their neighbours' counts and shares take in part of that weight.", "The empty d shell of Cs isn't projected on, so the other atoms' shares take in part of that weight.", "These states are calculated without spin–orbit coupling, which would split Cs 5p and I 5p, and could mix or swap the make-up of the band edges.", "The remaining notes are on the crystal's structure and ground state.", "The ground state's two gaps alone don't show whether spin–orbit coupling has inverted the bands.", "r²SCAN+rVV10 puts Cu's and Ag's filled d levels too high, so such a compound's gap is typically 1 to 2 eV too narrow, and can close.", "With spin–orbit coupling a gap in r²SCAN+rVV10 is usually too narrow, unless the bands are inverted, so it needn't be nearer the real one than the gap without."], "structure": {"cell": {"a": 7.612, "c": 10.676}, "sites": [["Cs", "4d", 0, 0.5, 0.25], ["Cu", "2a", 0, 0, 0], ["I", "2b", 0, 0, 0.5], ["Cl", "4e", 0, 0, 0.2638], ["Cl", "8h", 0.2051, 0.2051, 0]], "relaxed_in": "r²SCAN+rVV10", "starting_structure": "a calculated one from the Alexandria database"}, "values": {"filled_shells": {"Cs 5p": {"electrons_per_atom": 6.0, "centre_eV": -7.17, "lower_mark_eV": -7.2, "upper_mark_eV": -7.1}, "Cu 3d": {"electrons_per_atom": 9.3, "centre_eV": -2.68, "lower_mark_eV": -4.4, "upper_mark_eV": -1.2}, "I 5p": {"electrons_per_atom": 4.5, "centre_eV": -2.44, "lower_mark_eV": null, "upper_mark_eV": -0.2}, "Cl 3p": {"electrons_per_atom": 5.5, "centre_eV": -2.42, "lower_mark_eV": -4.6, "upper_mark_eV": -1.0}}, "shares_within_0.3_eV_of_the_valence_band_top_percent": {"I 5p": 55, "Cl 3p": 41, "Cu 3d": 1, "the rest": 3}, "shares_within_0.3_eV_of_the_conduction_band_bottom_percent": {"Cl 3p": 57, "Cu 3d": 30, "I 5p": 10, "the rest": 3}, "shares_of_the_highest_filled_state_percent": {"I 5p": 58, "Cl 3p": 40, "the rest": 2}, "shares_of_the_lowest_empty_state_percent": {"Cl 3p": 59, "Cu 3d": 38, "the rest": 3}}, "ground_state": {"method": "r²SCAN+rVV10", "program": "our DFT code", "energy_above_hull_meV_per_atom": 32, "magnetic_order": "none"}, "notes_on_the_results": {"notes": ["Part of I 5p lies far down, among the s bands, which pull its lower mark down to −6.4 eV, so that isn't given as a value.", "The highest energy at which Cs 5p holds most of the states is −7.05 eV, and the next band begins 1.40 eV above that."]}, "run_times": {"this_property": ["Our DFT code, r²SCAN+rVV10 single point with density of states (10 atoms, 6×6×6 k-mesh, 11×11×11 k-mesh for the density of states): 29 s on 16 vCPUs (Intel Xeon)."]}}